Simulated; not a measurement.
{"formula": "Sc2TiIr3", "space_group": "Cmmm", "property": "plasma frequency and Fermi velocity", "method": {"name": "r²SCAN", "program": "The DFT code and BoltzTraP2 26.3.1", "known_error": "In our tests on 28 metals, its plasma frequencies missed the measured ones by 13% in the median and were mostly too high, most of all in the magnets Fe and FeSn, at 1.7 and 2.6 times the measured."}, "notes": ["BoltzTraP2 interpolated the bands from 860 irreducible k-points. The sums over the Fermi surface are at 300 K, without spin–orbit coupling. The plasma frequency is Drude's, unscreened. All electrons are taken to have one mean free path λ, which isn't calculated. Correlations that make electrons heavier are left out."], "values": {"plasma_frequency_eV": 5.14, "rms_fermi_velocity_1e5_m_per_s": 5.48, "resistivity_times_mean_free_path_1e-16_ohm_m2": 11.0, "lowest_plasma_frequency_eV": 3.42, "highest_plasma_frequency_eV": 6.08, "resistivity_times_mean_free_path_along_best_axis_1e-16_ohm_m2": 7.9, "resistivity_times_mean_free_path_along_worst_axis_1e-16_ohm_m2": 26.4}, "structure": {"cell": {"a": 4.575, "b": 13.762, "c": 3.07}, "sites": [["Sc", "4i", 0, 0.3319, 0], ["Ti", "2a", 0, 0, 0], ["Ir", "2c", 0.5, 0, 0.5], ["Ir", "4j", 0, 0.1549, 0.5]], "relaxed_in": "r²SCAN", "starting_structure": "a calculated one from the Alexandria database"}, "ground_state": {"method": "r²SCAN", "program": "dft", "energy_above_hull_meV_per_atom": 38, "magnetic_order": "none"}, "notes_on_the_results": {"notes": ["The plasma frequency is 6.08 eV along a, 5.53 along b and 3.42 along c, with a root mean square of 5.14. On their own k-mesh, these sums have 0.54 states per eV and atom at the Fermi level.", "The resistivity times λ is 7.90 × 10⁻¹⁶ Ω m² along a, 9.34 along b and 26.4 along c, with a harmonic mean of 11.0.", "The remaining notes are on the crystal's structure and ground state.", "Another structure of this formula, one built by analogy with a form of Sc₂HfIr₃, in space group P4/mmm, lies 21 meV per atom below the crystal."]}, "run_times": {"this_property": ["r²SCAN single point with band energies, 3 runs (6 atoms, 432 k-points): from 21 s (bands at 140 k-points) to 26 s (bands at 320 k-points) on 4 vCPUs (Intel Xeon), summing to 70 s.", "r²SCAN single point with band energies, 2 runs (6 atoms, 432 k-points): 8 s (bands at 860 k-points) and 14 s (bands at 342 k-points) on 16 vCPUs (Intel Xeon).", "BoltzTraP2, band interpolation and Boltzmann transport, 3 runs (6 atoms, 7 bands): from 7 s (140 irreducible k-points) to 11 s (860 irreducible k-points) on 4 vCPUs (Intel Xeon), summing to 25 s.", "Together these used 12 vCPU-minutes."]}}